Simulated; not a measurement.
{"step": "Al(N(CH3)2)F* → AlF* + N(CH3)2*", "face": "IrAl(110)", "about": "Part of a network of reactions for the thermal atomic layer deposition of IrAl on itself. The slab was cut from the crystal at rev-vdW-DF2's lattice (a = 3.006 Å), and is 6.5 Å thick, with its lowest 50% of atoms held and Al and Ir outermost. In rev-vdW-DF2 it had the lowest surface energy, by only 1 to 3%, of 8 endings of 5 low-index faces that aren't polar, each in its smallest cell, at chemical potentials midway between those of the film's equilibria with its two neighbouring solids. In rev-vdW-DF2's tests of this slab with Cl, CO and an adatom, a finer k-mesh than the energies' moved an energy of adsorption by up to 0.04 eV (2.2%), a wider cell (where the site was the same) by 0.02 eV (1.0%), and more held layers by 0.08 eV (4.1%), where the percentages are of those energies' mean size.", "method": "Plane-wave PAW DFT in our DFT code. rev-vdW-DF2 made the structures and vibrations, from starts that learned potentials proposed, and r²SCAN+rVV10, optB88-vdW and RPBE are single points on those structures. optB88-vdW is close kin to rev-vdW-DF2, so their agreement shows little, and RPBE has no dispersion, so it binds large fragments too weakly. A star marks what is adsorbed. Each fragment is alone in its cell on a clean face, where a film that grows is crowded and rough. Energies are electronic, with no zero-point energy unless they say so. The slab is Al32Ir32, with its lowest 32 atoms held, in a cell of 1.02 nm² by 22.5 Å, with a dipole correction. Its k-mesh is 2×2 shifted for structures and 3×3 for energies, which are extrapolated from a Gaussian smearing of 0.2 eV. Each energy had a search for lower electronic states. rev-vdW-DF2's also tested for a magnet, and the other methods have spin only where it found one. Wavenumbers are with the slab held still, so by the reduced mass the stretch of a bond to one of its atoms is too low, by up to about half where that atom is much the lighter. Reactants and products are each at their lowest found, and apart, from runs that aren't among those timed here. Atoms count as bonded within 1.22 times the sum of their covalent radii plus 0.1 Å, and hollows of different stacking aren't told apart.", "search": "The learned potential PET-MAD began 18 scans and 40 guesses with the bonds half made, and refined the lowest, which it also tried at 24 other places. Another learned potential climbed from 32 copies of the lowest tops. DFT tried 1 of the lowest paths, and a lower one may exist. Moves between sites and conformers are taken to be faster than the step. One calculator jumped between all these structures, which is the likely cause of any warning on its trajectory's energy.", "known_errors": ["Against 15 barriers of small molecules on Ru, Rh, Ir and NiAl, derived from measurements (three are those of functionals that match molecular beams, one of them RPBE), the mean absolute error was 0.41 eV (46% of the mean size) in rev-vdW-DF2, 0.50 (55%) in r²SCAN+rVV10, 0.35 (39%) in optB88-vdW and 0.16 (18%) in RPBE. On average rev-vdW-DF2 put the 7 from the gas 0.56 eV (77%) too low, the 5 splittings on the surface 0.29 eV (31%) too low and the 3 recombinations 0.28 eV (22%) too high. In rev-vdW-DF2, 29 differences between them of over 0.2 eV (0.87 on average) were 58% off, and 86% had the right sign. So rev-vdW-DF2 missed our pass mark (0.2 eV and 25%, with differences under 50% off and 85% right in sign). RPBE met it. Trends between faces are barely tested. No measured case had a halogen, a precursor or a large ligand, or was on Mo or a silicide.", "In all 26 whole reactions that were checked against tabulated enthalpies (of metal halides, carbonyls and RuO₄), all four methods put the way from the gaseous precursor to the film too far uphill, by a mean 1.6 to 1.9 eV a molecule (47% to 57% of the mean size). Their spread doesn't show this error, and how it's shared among the steps is unknown.", "A random 162 steps were searched again on PET-MAD alone, about three times as hard and from another seed. In rev-vdW-DF2 its top was over 0.1 eV lower (about 14% of a typical barrier) in 24, and that much higher in 11. Only 10 of the lower ones were converged saddles that lead to the products, and those were at most 0.5 eV lower.", "As a test of the program alone, VASP made r²SCAN+rVV10 single points on the same structures for 1099 steps of smaller fragments without spin. Its barriers differed from our DFT code's by a mean 0.004 eV (0.6% of their mean size), and by at most 0.03."], "outcome": "The top is a saddle that was converged on DFT's forces, with a negative curvature along its mode. DFT relaxations from its two sides gave the structures before and after it. Those could stop at 0.05 eV/Å, so either may be a shelf and no true minimum.", "top_above_the_reactants_eV": {"rev-vdW-DF2": 0.78, "r²SCAN+rVV10": 0.71, "optB88-vdW": 0.86, "RPBE": 0.92, "range": "0.21 eV, 26% of their mean size (0.15 eV without RPBE)"}, "reaction_energy_eV": {"rev-vdW-DF2": 0.47, "r²SCAN+rVV10": 0.39, "optB88-vdW": 0.58, "RPBE": 0.6, "range": "0.21 eV, 41% of their mean size (0.19 eV without RPBE)", "signs": "agree"}, "rates": {"about": "By transition-state theory, at kT/h over the highest in free energy of the top and the two sides, with no tunnelling, diffusion or count of equivalent paths. Where two fragments meet, a constant is per site, and is to be multiplied by both coverages. The adsorbate's atoms vibrate harmonically on a rigid slab, with imaginary modes and those under 50 cm⁻¹ raised to that, which understates the entropy of what is loosely bound.", "°C": [200, 300, 400], "forward": {"rev-vdW-DF2_zero_point_change_to_the_top_eV": -0.04, "rev-vdW-DF2_prefactor_over_the_top_at_300_°C_per_s": "2.9e+12", "log10_rate_constant_per_s": {"rev-vdW-DF2": [4.5, 5.9, 6.9], "r²SCAN+rVV10": [5.3, 6.6, 7.5], "optB88-vdW": [3.7, 5.2, 6.3], "RPBE": [3.1, 4.7, 5.9], "range": [2.2, 1.9, 1.6], "range_without_RPBE": [1.6, 1.4, 1.2]}}, "backward": {"rev-vdW-DF2_zero_point_change_to_the_top_eV": -0.01, "rev-vdW-DF2_prefactor_over_the_top_at_300_°C_per_s": "3.8e+12", "log10_rate_constant_per_s": {"rev-vdW-DF2": [9.3, 9.9, 10.3], "r²SCAN+rVV10": [9.3, 9.9, 10.3], "optB88-vdW": [9.7, 10.2, 10.6], "RPBE": [9.2, 9.9, 10.3], "range": [0.5, 0.3, 0.3], "range_without_RPBE": [0.4, 0.3, 0.3]}}}, "in_rev-vdW-DF2": {"apart": {"Al(N(CH3)2)F*": "Al to 2 Al and 2 Ir; N to 1 Al", "AlF*": "Al to 2 Al and 2 Ir", "N(CH3)2*": "N to 1 Al and 1 Ir"}, "along_the_path": {"before": {"eV_against_the_top_on_the_structures_mesh": -0.84, "parting_Al1–N6_Å": 1.93, "bonded": "Al to 2 Al and 2 Ir; N to 1 Al"}, "top": {"eV_against_the_top_on_the_structures_mesh": 0.0, "parting_Al1–N6_Å": 2.54, "bonded": "Al to 2 Al and 2 Ir; N to 1 Al"}, "after": {"eV_against_the_top_on_the_structures_mesh": -0.29, "parting_Al1–N6_Å": 3.38, "bonded": "Al to 2 Al and 2 Ir; N to 1 Al and 1 Ir"}}, "at_the_top": {"bonds_to_the_slab_Å": {"Al1–Ir(s)": [2.47, 2.47], "Al1–Al(s)": [2.63, 3.04], "N6–Al(s)": [2.0]}, "own_bonds_Å": {"C2–N6": 1.48, "N6–C7": 1.48, "Al1–F11": 1.67}, "bader_charge_e": 0.56, "bader_charges_e": {"Al1": 2.07, "C2": 0.29, "N6": -1.29, "C7": 0.29, "F11": -0.88}, "work_function_eV": {"clean": 5.22, "with_it": 4.98}, "d_band_centre_of_the_bonded_atoms_when_clean_eV": -1.69, "largest_move_of_a_slab_atom_Å": 0.12, "wavenumbers_cm-1": "176i 89 99 104 150 170 202 235 242 262 264 299 330 478 810 879 1000 1061 1091 1112 1182 1373 1387 1399 1420 1431 1451 2837 2898 2924 2955 2961 2980", "structure_Å": "Al1 0.00 0.00 1.78; C2 -2.91 1.46 2.68; H3 -3.61 0.84 2.07; H4 -2.60 0.87 3.56; H5 -3.47 2.34 3.03; N6 -1.73 1.85 1.88; C7 -0.92 2.74 2.73; H8 0.05 2.97 2.26; H9 -1.45 3.69 2.92; H10 -0.70 2.25 3.69; F11 0.13 -0.11 3.44; Al(s) -1.61 1.13 0.02; Al(s) 1.96 -1.43 -0.05; Ir(s) -0.69 -1.38 -0.15; Ir(s) 1.06 1.05 -0.19"}}, "run_times": ["a search for a fragment's poses with the learned potential PET-MAD (75 atoms): 380 s on 16 vCPUs (AMD EPYC).", "a search for a step's saddles with the learned potential PET-MAD (75 atoms): 317 s on 16 vCPUs (AMD EPYC).", "rev-vdW-DF2 search for a saddle and its ends in our DFT code, with the learned potential PET-MAD choosing the steps (75 atoms): 251 s on 16 vCPUs (AMD EPYC).", "rev-vdW-DF2 relaxation of a slab in our DFT code (64 atoms): 18 s on 16 vCPUs (AMD EPYC).", "rev-vdW-DF2 single point on a slab in our DFT code, with a search for lower electronic states, 3 runs (64 to 75 atoms): 18 to 177 s each on 16 vCPUs (AMD EPYC).", "r²SCAN+rVV10 single point on a slab in our DFT code, with a search for lower electronic states, 2 runs (64 to 75 atoms): 67 to 158 s each on 16 vCPUs (AMD EPYC).", "optB88-vdW single point on a slab in our DFT code, with a search for lower electronic states, 2 runs (64 to 75 atoms): 24 to 43 s each on 16 vCPUs (AMD EPYC).", "RPBE single point on a slab in our DFT code, with a search for lower electronic states, 2 runs (64 to 75 atoms): 18 to 43 s each on 16 vCPUs (AMD EPYC, Intel Xeon).", "searches for saddles and their ends with a learned potential, and not DFT (75 atoms): 23 s on one shared H100.", "rev-vdW-DF2 force constants of an adsorbate by finite differences in our DFT code, 2 runs (75 atoms): 310 to 514 s each on 16 vCPUs (AMD EPYC, Intel Xeon)."]}